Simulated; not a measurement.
{"series": "Ions by the loss of H from MH2(OSiMe3), in the gas", "what_changes": "the central atom, M", "about": "These values are gathered from the members' own records, and the series may have further members that aren't given here. A pair of members is compared in the methods that have both. The methods disagree on it if two put it in opposite orders, each by more than any stated margin, and it's otherwise too close to tell if one is within that margin. Signs are counted likewise. A percentage is null where the mean size is within the margin. Agreement between methods doesn't show that they're right.", "quantities": [{"quantity": "the threshold at 0 K of dissociative attachment, with the electron on what is lost, in eV", "methods_and_checks": ["A threshold is the least energy that an electron has to bring for the parts at rest, with no barrier or resonance calculated, and a negative one means that the step gives out energy. Single points in PySCF, in a triple-zeta basis with diffuse functions (quadruple zeta for CCSD(T)), on ωB97X-D3(BJ) structures, with a shared spin–orbit shift and, unless the value is vertical, zero-point energy. A member may never have been made. Each ion has the lowest form that any start reached. Other isomers weren't searched for, and may lie lower. Thresholds of attachment aren't checked against measurements."], "members": [{"member": "e⁻ + BH2(OSiMe3) → BH(OSiMe3) + H⁻", "ωB97M-V": 3.62, "PBE0-D3(BJ)": 3.58, "r²SCAN-D4": 3.45, "B2GP-PLYP-D3(BJ)": 3.76, "CCSD(T)": 3.63}, {"member": "e⁻ + AlH2(OSiMe3) → AlH(OSiMe3) + H⁻", "ωB97M-V": 2.88, "PBE0-D3(BJ)": 2.78, "r²SCAN-D4": 2.71, "B2GP-PLYP-D3(BJ)": 2.99, "CCSD(T)": 2.87}, {"member": "e⁻ + GaH2(OSiMe3) → GaH(OSiMe3) + H⁻", "ωB97M-V": 2.56, "PBE0-D3(BJ)": 2.6, "r²SCAN-D4": 2.52, "B2GP-PLYP-D3(BJ)": 2.75, "CCSD(T)": 2.65}, {"member": "e⁻ + InH2(OSiMe3) → InH(OSiMe3) + H⁻", "ωB97M-V": 2.2, "PBE0-D3(BJ)": 2.2, "r²SCAN-D4": 2.1, "B2GP-PLYP-D3(BJ)": 2.31, "CCSD(T)": 2.22}, {"member": "e⁻ + SiH2(OSiMe3) → SiH(OSiMe3) + H⁻", "ωB97M-V": 1.52, "PBE0-D3(BJ)": 1.92, "r²SCAN-D4": 2.0, "B2GP-PLYP-D3(BJ)": 1.92, "CCSD(T)": 1.68}, {"member": "e⁻ + PH2(OSiMe3) → PH(OSiMe3) + H⁻", "ωB97M-V": 2.49, "PBE0-D3(BJ)": 2.52, "r²SCAN-D4": 2.42, "B2GP-PLYP-D3(BJ)": 2.64, "CCSD(T)": 2.53}, {"member": "e⁻ + AsH2(OSiMe3) → AsH(OSiMe3) + H⁻", "ωB97M-V": 2.14, "PBE0-D3(BJ)": 2.24, "r²SCAN-D4": 2.16, "B2GP-PLYP-D3(BJ)": 2.32, "CCSD(T)": 2.21}, {"member": "e⁻ + SbH2(OSiMe3) → SbH(OSiMe3) + H⁻", "ωB97M-V": 1.93, "PBE0-D3(BJ)": 2.03, "r²SCAN-D4": 1.95, "B2GP-PLYP-D3(BJ)": 2.11, "CCSD(T)": 1.99}], "agreement": {"margin": 0.05, "all methods": {"on_each_member's_sign": {"agree": 8, "disagree": 0}, "on_each_pair's_order": {"agree": 26, "disagree": 1, "too_close_to_tell": 1}}, "PBE0-D3(BJ) against ωB97M-V": {"on_each_member's_sign": {"agree": 8, "disagree": 0}, "on_each_pair's_order": {"agree": 27, "disagree": 0, "too_close_to_tell": 1}, "mean_difference": 0.0662, "mean_absolute_difference_as_percent_of_the_mean_size": 4.2, "mean_absolute_difference_in_changes_between_members_as_percent_of_their_mean_size": 21.5}, "r²SCAN-D4 against ωB97M-V": {"on_each_member's_sign": {"agree": 8, "disagree": 0}, "on_each_pair's_order": {"agree": 26, "disagree": 1, "too_close_to_tell": 1}, "mean_difference": -0.00375, "mean_absolute_difference_as_percent_of_the_mean_size": 5.5, "mean_absolute_difference_in_changes_between_members_as_percent_of_their_mean_size": 28.0}, "B2GP-PLYP-D3(BJ) against ωB97M-V": {"on_each_member's_sign": {"agree": 8, "disagree": 0}, "on_each_pair's_order": {"agree": 27, "disagree": 0, "too_close_to_tell": 1}, "mean_difference": 0.182, "mean_absolute_difference_as_percent_of_the_mean_size": 7.5, "mean_absolute_difference_in_changes_between_members_as_percent_of_their_mean_size": 12.3}, "CCSD(T) against ωB97M-V": {"on_each_member's_sign": {"agree": 8, "disagree": 0}, "on_each_pair's_order": {"agree": 27, "disagree": 0, "too_close_to_tell": 1}, "mean_difference": 0.055, "mean_absolute_difference_as_percent_of_the_mean_size": 2.4, "mean_absolute_difference_in_changes_between_members_as_percent_of_their_mean_size": 8.4}}}, {"quantity": "the threshold at 0 K of dissociative ionisation, in eV", "methods_and_checks": ["A threshold is the least energy that an electron has to bring for the parts at rest, with no barrier or resonance calculated, and a negative one means that the step gives out energy. Single points in PySCF, in a triple-zeta basis with diffuse functions (quadruple zeta for CCSD(T)), on ωB97X-D3(BJ) structures, with a shared spin–orbit shift and, unless the value is vertical, zero-point energy. A member may never have been made. Each ion has the lowest form that any start reached. Other isomers weren't searched for, and may lie lower. The check that follows covers only the members that are marked as within it. On 16 measured thresholds of dissociative ionisation (of halomethanes, three hydrides and three carbonyls), ωB97M-V is off by a mean of 0.25 eV (2.1%), which passes the limit of 3% that was set beforehand, as do its trends."], "members": [{"member": "e⁻ + BH2(OSiMe3) → BH(OSiMe3)⁺ + H + 2 e⁻", "ωB97M-V": 9.86, "PBE0-D3(BJ)": 9.86, "r²SCAN-D4": 9.92, "B2GP-PLYP-D3(BJ)": 9.83, "CCSD(T)": 9.97}, {"member": "e⁻ + AlH2(OSiMe3) → AlH(OSiMe3)⁺ (rearranged) + H + 2 e⁻", "note": "AlH(OSiMe3)⁺ has 1 new Al–C contact at a bonding distance (2.08 Å) and 1 new Al–Si contact at a bonding distance (2.48 Å). So this value isn't comparable with an intact ion's.", "ωB97M-V": 9.96, "PBE0-D3(BJ)": 9.81, "r²SCAN-D4": 9.89, "B2GP-PLYP-D3(BJ)": 9.99, "CCSD(T)": 10.11}, {"member": "e⁻ + GaH2(OSiMe3) → GaH(OSiMe3)⁺ (rearranged) + H + 2 e⁻", "note": "GaH(OSiMe3)⁺ has 1 new Ga–Si contact at a bonding distance (2.61 Å). So this value isn't comparable with an intact ion's.", "ωB97M-V": 10.09, "PBE0-D3(BJ)": 9.95, "r²SCAN-D4": 10.04, "B2GP-PLYP-D3(BJ)": 10.07, "CCSD(T)": 10.21}, {"member": "e⁻ + InH2(OSiMe3) → InH(OSiMe3)⁺ + H + 2 e⁻", "ωB97M-V": 9.69, "PBE0-D3(BJ)": 9.53, "r²SCAN-D4": 9.59, "B2GP-PLYP-D3(BJ)": 9.57, "CCSD(T)": 9.72}, {"member": "e⁻ + SiH2(OSiMe3) → SiH(OSiMe3)⁺ + H + 2 e⁻", "ωB97M-V": 10.25, "PBE0-D3(BJ)": 10.3, "r²SCAN-D4": 10.36, "B2GP-PLYP-D3(BJ)": 10.27, "CCSD(T)": 10.44}, {"member": "e⁻ + PH2(OSiMe3) → PH(OSiMe3)⁺ + H + 2 e⁻", "ωB97M-V": 10.59, "PBE0-D3(BJ)": 10.64, "r²SCAN-D4": 10.69, "B2GP-PLYP-D3(BJ)": 10.57, "CCSD(T)": 10.68}, {"member": "e⁻ + AsH2(OSiMe3) → AsH(OSiMe3)⁺ + H + 2 e⁻", "ωB97M-V": 10.51, "PBE0-D3(BJ)": 10.49, "r²SCAN-D4": 10.54, "B2GP-PLYP-D3(BJ)": 10.43, "CCSD(T)": 10.56}, {"member": "e⁻ + SbH2(OSiMe3) → SbH(OSiMe3)⁺ + H + 2 e⁻", "ωB97M-V": 10.23, "PBE0-D3(BJ)": 10.14, "r²SCAN-D4": 10.18, "B2GP-PLYP-D3(BJ)": 10.08, "CCSD(T)": 10.22}], "agreement": {"margin": 0.05, "all methods": {"on_each_member's_sign": {"agree": 8, "disagree": 0}, "on_each_pair's_order": {"agree": 25, "disagree": 0, "too_close_to_tell": 3}}, "PBE0-D3(BJ) against ωB97M-V": {"on_each_member's_sign": {"agree": 8, "disagree": 0}, "on_each_pair's_order": {"agree": 26, "disagree": 0, "too_close_to_tell": 2}, "mean_difference": -0.0575, "mean_absolute_difference_as_percent_of_the_mean_size": 0.8, "mean_absolute_difference_in_changes_between_members_as_percent_of_their_mean_size": 28.0}, "r²SCAN-D4 against ωB97M-V": {"on_each_member's_sign": {"agree": 8, "disagree": 0}, "on_each_pair's_order": {"agree": 26, "disagree": 0, "too_close_to_tell": 2}, "mean_difference": 0.00375, "mean_absolute_difference_as_percent_of_the_mean_size": 0.7, "mean_absolute_difference_in_changes_between_members_as_percent_of_their_mean_size": 25.9}, "B2GP-PLYP-D3(BJ) against ωB97M-V": {"on_each_member's_sign": {"agree": 8, "disagree": 0}, "on_each_pair's_order": {"agree": 26, "disagree": 0, "too_close_to_tell": 2}, "mean_difference": -0.0462, "mean_absolute_difference_as_percent_of_the_mean_size": 0.6, "mean_absolute_difference_in_changes_between_members_as_percent_of_their_mean_size": 20.4}, "CCSD(T) against ωB97M-V": {"on_each_member's_sign": {"agree": 8, "disagree": 0}, "on_each_pair's_order": {"agree": 26, "disagree": 0, "too_close_to_tell": 2}, "mean_difference": 0.0913, "mean_absolute_difference_as_percent_of_the_mean_size": 0.9, "mean_absolute_difference_in_changes_between_members_as_percent_of_their_mean_size": 21.1}}}, {"quantity": "the threshold at 0 K of dissociative attachment, with the electron on what remains, in eV", "methods_and_checks": ["A threshold is the least energy that an electron has to bring for the parts at rest, with no barrier or resonance calculated, and a negative one means that the step gives out energy. Single points in PySCF, in a triple-zeta basis with diffuse functions (quadruple zeta for CCSD(T)), on ωB97X-D3(BJ) structures, with a shared spin–orbit shift and, unless the value is vertical, zero-point energy. A member may never have been made. Each ion has the lowest form that any start reached. Other isomers weren't searched for, and may lie lower. Thresholds of attachment aren't checked against measurements."], "members": [{"member": "e⁻ + BH2(OSiMe3) → BH(OSiMe3)⁻ (rearranged) + H", "note": "BH(OSiMe3)⁻ has 1 stretched or broken Si–O bond (2.89 Å) and 1 new B–Si contact at a bonding distance (2.07 Å). So this value isn't comparable with an intact ion's.", "ωB97M-V": 3.06, "PBE0-D3(BJ)": 2.87, "r²SCAN-D4": 2.93, "B2GP-PLYP-D3(BJ)": 3.04, "CCSD(T)": 3.0}, {"member": "e⁻ + AlH2(OSiMe3) → AlH(OSiMe3)⁻ + H", "ωB97M-V": 2.34, "PBE0-D3(BJ)": 2.24, "r²SCAN-D4": 2.35, "B2GP-PLYP-D3(BJ)": 2.39, "CCSD(T)": 2.31}, {"member": "e⁻ + GaH2(OSiMe3) → GaH(OSiMe3)⁻ + H", "ωB97M-V": 1.59, "PBE0-D3(BJ)": 1.58, "r²SCAN-D4": 1.63, "B2GP-PLYP-D3(BJ)": 1.65, "CCSD(T)": 1.63}, {"member": "e⁻ + InH2(OSiMe3) → InH(OSiMe3)⁻ + H", "ωB97M-V": 0.91, "PBE0-D3(BJ)": 0.84, "r²SCAN-D4": 0.85, "B2GP-PLYP-D3(BJ)": 0.81, "CCSD(T)": 0.83}, {"member": "e⁻ + SiH2(OSiMe3) → SiH(OSiMe3)⁻ + H", "ωB97M-V": 1.85, "PBE0-D3(BJ)": 1.86, "r²SCAN-D4": 1.92, "B2GP-PLYP-D3(BJ)": 1.95, "CCSD(T)": 1.87}, {"member": "e⁻ + PH2(OSiMe3) → PH(OSiMe3)⁻ + H", "ωB97M-V": 2.35, "PBE0-D3(BJ)": 2.33, "r²SCAN-D4": 2.32, "B2GP-PLYP-D3(BJ)": 2.36, "CCSD(T)": 2.31}, {"member": "e⁻ + AsH2(OSiMe3) → AsH(OSiMe3)⁻ + H", "ωB97M-V": 1.75, "PBE0-D3(BJ)": 1.76, "r²SCAN-D4": 1.77, "B2GP-PLYP-D3(BJ)": 1.76, "CCSD(T)": 1.74}, {"member": "e⁻ + SbH2(OSiMe3) → SbH(OSiMe3)⁻ + H", "ωB97M-V": 1.33, "PBE0-D3(BJ)": 1.33, "r²SCAN-D4": 1.36, "B2GP-PLYP-D3(BJ)": 1.34, "CCSD(T)": 1.32}], "agreement": {"margin": 0.05, "all methods": {"on_each_member's_sign": {"agree": 8, "disagree": 0}, "on_each_pair's_order": {"agree": 27, "disagree": 0, "too_close_to_tell": 1}}, "PBE0-D3(BJ) against ωB97M-V": {"on_each_member's_sign": {"agree": 8, "disagree": 0}, "on_each_pair's_order": {"agree": 27, "disagree": 0, "too_close_to_tell": 1}, "mean_difference": -0.0462, "mean_absolute_difference_as_percent_of_the_mean_size": 2.7, "mean_absolute_difference_in_changes_between_members_as_percent_of_their_mean_size": 9.6}, "r²SCAN-D4 against ωB97M-V": {"on_each_member's_sign": {"agree": 8, "disagree": 0}, "on_each_pair's_order": {"agree": 27, "disagree": 0, "too_close_to_tell": 1}, "mean_difference": -0.00625, "mean_absolute_difference_as_percent_of_the_mean_size": 2.6, "mean_absolute_difference_in_changes_between_members_as_percent_of_their_mean_size": 9.3}, "B2GP-PLYP-D3(BJ) against ωB97M-V": {"on_each_member's_sign": {"agree": 8, "disagree": 0}, "on_each_pair's_order": {"agree": 27, "disagree": 0, "too_close_to_tell": 1}, "mean_difference": 0.015, "mean_absolute_difference_as_percent_of_the_mean_size": 2.4, "mean_absolute_difference_in_changes_between_members_as_percent_of_their_mean_size": 8.5}, "CCSD(T) against ωB97M-V": {"on_each_member's_sign": {"agree": 8, "disagree": 0}, "on_each_pair's_order": {"agree": 27, "disagree": 0, "too_close_to_tell": 1}, "mean_difference": -0.0213, "mean_absolute_difference_as_percent_of_the_mean_size": 1.9, "mean_absolute_difference_in_changes_between_members_as_percent_of_their_mean_size": 6.0}}}]}